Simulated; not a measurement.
{"formula": "Rb2TeI6", "space_group": "Fm-3m", "property": "the gap and the moments in a hybrid functional", "method": {"name": "a hybrid functional, starting from the crystal as relaxed in r²SCAN+rVV10", "program": "dft", "settings": {"hybrid": "r2SCANh"}, "run_in": "r²SCANh", "as_run": ["The DFT code calculated the crystal as relaxed in r²SCAN+rVV10, with no atom moved, in r²SCANh, which has 10% exact exchange at every range, with the rest of exchange and correlation from r²SCAN."], "in_general": "Bands and any moments are made self-consistent in the hybrid from the ground state's magnetic order, with atoms held and without spin–orbit coupling. The less a crystal screens, the more exact exchange it needs. In our tests against 125 nonmagnetic solids' measured gaps, HSE06 was mostly nearer where PBE0 gave under 5 eV, which averaged 0.5 too wide. PBE0 was nearer above. Beyond 6.5 eV both fell short. The DFT code gives the levels and the moments, and our own scripts find the band edges among them.", "caveats": ["Spin–orbit coupling, which is left out, may narrow this gap. In our tests on 207 iodides, pooled over methods from PBE and r²SCAN to hybrids and G₀W₀, it took 0.2 eV off the gap in the median, and up to 0.5."]}, "notes": ["The DFT code calculated the crystal as relaxed in r²SCAN+rVV10, with no atom moved, in r²SCANh, which has 10% exact exchange at every range, with the rest of exchange and correlation from r²SCAN."], "structure": {"cell": {"a": 11.579}, "sites": [["Rb", "8c", 0.25, 0.25, 0.25], ["Te", "4a", 0, 0, 0], ["I", "24e", 0.2535, 0, 0]], "relaxed_in": "r²SCAN+rVV10", "starting_structure": "a calculated one from the Materials Cloud three-dimensional crystals database, as copied in the data set Massive Atomic Diversity"}, "values": {"band_gap_by_r²SCANh_in_eV": 1.8}, "notes_on_the_results": {"notes": ["Band gap (r²SCANh): 1.80 eV, indirect, from X to L. The least direct gap is 2.18 eV, at L. Spin–orbit coupling, which is left out, may narrow this gap. In our tests on 207 iodides, pooled over methods from PBE and r²SCAN to hybrids and G₀W₀, it took 0.2 eV off the gap in the median, and up to 0.5. r²SCAN+rVV10's own gap is 1.39 eV, from Γ to L, and its least direct gap is 1.77 eV."]}, "run_times": {"this_calculation": ["r²SCANh single point (9 atoms, 4×4×4 k-mesh): 23 s on 16 vCPUs (AMD EPYC)."]}}